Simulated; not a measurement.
{"formula": "Li2PuAsN", "space_group": "I4/mcm", "property": "orbital make-up of the electronic states", "method": {"name": "r²SCAN, with Löwdin's projections of the states", "program": "our DFT code", "known_error": "In our tests on 61 crystals, our DFT code and VASP agreed within 0.05 eV on a centre and 1 point on a share nine times in ten, but another choice of orbitals often changes a share by 10 to 60% of itself, and typically moves a centre by 0.1 eV, or by 0.3 for an early metal's d and 0.7 for a metal's p."}, "notes": ["Our DFT code projects the states on free atoms' orbitals, made orthogonal by Löwdin's method, and our own script averages over energy, so counts and shares are approximate.", "A shell's centre is the mean energy of the middle 80% of its filled states, over all its element's atoms, and its marks are the means around their 10% and 90% points. Its count includes its share of the bonds, so a formally empty shell has one too.", "What a shell has below the lowest energy that is counted, as in the 2s bands of N, O and F, is left out, so its count can be short.", "Energies are from the valence-band top, and states are counted down to −12 eV, or −17 for As 4s. A shell may have gaps between its marks, so its centre is a mean and needn't be a level. Weight in a distant band can pull a mark far out, and the centre too.", "In reality the 5f states of Pu are much changed by spin–orbit coupling and by correlation, which are left out, so their figures are only a rough guide.", "The shares of the highest filled and the lowest empty state are means over any states that are degenerate with them. Those within 0.3 eV can differ, since a flatter band nearby can outweigh that state.", "The rest of the states lies in shells that aren't named, such as most elements' outer s, or in no orbital, as between the atoms. Most metals' empty p shells aren't projected on, so their neighbours' counts and shares take in part of that weight.", "The d shell of Pu is wide enough to take in part of the neighbours' states, so its weight in the filled states can be too high.", "The remaining notes are on the crystal's structure and ground state.", "A partly filled 5f shell has several states in r²SCAN, and a calculation can end in one that is up to 0.1 eV per atom above the lowest, with another gap and another ranking of the magnetic orders.", "r²SCAN puts the filled 5f levels of plutonium too high and the empty ones too low, so the real gap may be much wider than r²SCAN's.", "The ground state's two gaps alone don't show whether spin–orbit coupling has inverted the bands.", "With spin–orbit coupling a gap in r²SCAN is usually too narrow, unless the bands are inverted, so it needn't be nearer the real one than the gap without.", "r²SCAN can choose the wrong magnetic order, or give one to a crystal that really has none."], "caution": "The crystal's structure or ground state is in some doubt; see the notes after the results.", "values": {"filled_shells": {"Pu 6d": {"electrons_per_atom": 2.3, "centre_eV": -3.21, "lower_mark_eV": -8.8, "upper_mark_eV": -1.2}, "Pu 5f": {"electrons_per_atom": 5.2, "centre_eV": -1.08, "lower_mark_eV": -2.5, "upper_mark_eV": -0.3}, "As 4s": {"electrons_per_atom": 1.4, "centre_eV": -9.88, "lower_mark_eV": -10.3, "upper_mark_eV": -9.0}, "As 4p": {"electrons_per_atom": 4.0, "centre_eV": -1.77, "lower_mark_eV": -3.3, "upper_mark_eV": -0.7}, "N 2p": {"electrons_per_atom": 4.0, "centre_eV": -2.74, "lower_mark_eV": -3.8, "upper_mark_eV": -1.0}}, "shares_within_0.3_eV_of_the_valence_band_top_percent": {"Pu 5f": 71, "As 4p": 12, "N 2p": 12, "Pu 6d": 2, "the rest": 2}, "shares_within_0.3_eV_of_the_conduction_band_bottom_percent": {"Pu 5f": 53, "Pu 6d": 41, "N 2p": 2, "As 4p": 2, "the rest": 2}, "shares_of_the_highest_filled_state_percent": {"Pu 5f": 52, "As 4p": 42, "N 2p": 3, "the rest": 3}, "shares_of_the_lowest_empty_state_percent": {"Pu 6d": 94, "As 4p": 2, "Pu 5f": 1, "the rest": 3}}, "structure": {"cell": {"a": 5.968, "c": 8.782}, "sites": [["Li", "8h", 0.1752, 0.6752, 0], ["Pu", "4a", 0, 0, 0.25], ["As", "4b", 0, 0.5, 0.25], ["N", "4c", 0, 0, 0]], "relaxed_in": "r²SCAN", "starting_structure": "a calculated one from the Alexandria database"}, "ground_state": {"method": "r²SCAN", "program": "our DFT code", "energy_above_hull_meV_per_atom": 34, "magnetic_order": "antiferromagnetic"}, "notes_on_the_results": {"notes": ["The remaining notes are on the crystal's structure and ground state.", "The ground state's moments on plutonium are the spins alone, without the orbital moments that spin–orbit coupling brings. The real moments on plutonium, and their order, may be quite different, or they may vanish.", "In its magnetic order, a distortion strains the crystal by up to 0.8% and shifts atoms by up to 0.01 Å, which is averaged out in the structure that is given."]}, "run_times": {"this_property": ["Our DFT code, r²SCAN single point with density of states (20 atoms, 100 k-points, 567-point k-mesh for the density of states, spin-polarised): 37 s on 16 vCPUs (AMD EPYC)."]}}